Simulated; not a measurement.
{"property": "adsorption energy", "adsorbate": "HfBr4", "adsorbate_name": "hafnium tetrabromide", "adsorbate_formula": "Br4Hf", "surface": "dried amorphous SiO₂, with strained, exposed Si and 1.4 free OH per nm²", "series": ["Adsorption of compounds of Hf on dried amorphous SiO₂, with strained, exposed Si and 1.4 free OH per nm², changing the ligands", "Adsorption of HfBr4 on amorphous SiO₂, changing how the surface is ended"], "definition": "The energy of the slab with one adsorbate, less those of the relaxed clean slab and the free adsorbate, so that a negative one means binding. It has no zero-point, thermal or spin–orbit term.", "method": "Plane-wave PAW DFT, with a dipole correction and Gaussian smearing of 0.01 eV, extrapolated to none. r²SCAN+rVV10 relaxed the slabs at a cutoff of 570 eV with the Γ point. rev-vdW-DF2, RPBE-D3, HSE06-D3 and ωB97M-V are self-consistent single points on those structures, at 510 eV (570 for ωB97M-V). D3 is the dftd3 library's, with zero damping for RPBE and Becke–Johnson damping for HSE06. The free adsorbate is in a box, at Γ. The DFT code's cutoffs are the middle of a smooth edge, and its single points have its search for lower electronic states. The slab's runs have no spin, and that with the adsorbate was tested for a magnetic state.", "slab": "The slab was cut from a glass that the learned potential PET-MAD-S 1.6 quenched from the melt, and that r²SCAN+rVV10 relaxed to zero stress. Its lower part is held, and the cut bonds there are capped with H or OH. That potential chose which silanols to condense, and annealed the top, and r²SCAN+rVV10 then chose among several forms. Its cell has 58 O, 29 Si and 8 H, and one adsorbate on one side, which is 0.69 per nm².", "search": "The learned potential PET-MAD with D3 and another learned potential proposed poses from 208 starts and 48 further moves. DFT took a few steps in 13 trials, and went on to relax 4. The search was for the whole molecule, and didn't look for its reactions, whose products may lie much lower. Starts were put in contact, so a barrier may lie between the gas and a structure here.", "known_errors": "Against 14 measured energies of small molecules on hydroxylated silica, r²SCAN+rVV10 failed our check. It missed them by 0.51 eV on average (95% of their mean), mostly binding too strongly, and changes between like cases by 0.30 eV (326%). The other methods' errors in the energies were 83% in rev-vdW-DF2, 78% in RPBE-D3, 101% in HSE06-D3 and 93% in ωB97M-V. All but one of those cases set a powder against the best site of a small patch of glass, which has deep hollows and strained Si. They leave out additions across a Si–O bond, by a rule made after the first results. On quartz, the one crystal, r²SCAN+rVV10's error was 5%. None of those adsorbates had Br or Hf. In 76 adsorptions of molecules on silicon and, less often, its oxide and nitride, mostly weak ones, the mean differences from our values corrected to CCSD(T) were 8% (0.05 eV) for r²SCAN+rVV10, 10% for rev-vdW-DF2, 12% for ωB97M-V, 15% for RPBE-D3 and 17% for HSE06-D3. In 70 random cases, two searches that were at least as thorough as this one differed by over 0.05 eV in five (by up to 1.2 eV, or about 50%), and in a sixth only one of them found a minimum with the molecule whole. So a lower structure is missed in a few per cent or more. In 25 cases, 1.3 to 2 times the area moved the energy by 0.02 eV on average (1%), and 0.19 at most. In 27 cases on nine crystalline faces, a slab half as thick again moved it by 0.01 eV on average (1%) and 0.08 at most, but on rutile TiO₂(110) the thickness moved it by up to 0.3 eV (12%). ", "notes": ["This is one patch of 1.5 nm² of one glass, whose sites differ from each other and from other patches'. It has strained small rings, and hollows about 5 Å deep. Its two silanols are a vicinal pair, with no hydrogen bond. One top Si is strongly flattened, and may be unusually reactive.", "The energies here count from a higher, metastable form."], "adsorption_energy_eV": {"r²SCAN+rVV10": -1.2, "rev-vdW-DF2": -0.97, "RPBE-D3": -0.95, "HSE06-D3": -1.42, "ωB97M-V": -1.31}, "lower_product_from_another_start": {"about": "So in r²SCAN+rVV10 the whole adsorbate is at best metastable. The barrier to this wasn't calculated and may be high, and other products may lie lower.", "binding": "It is split into Br3Hf (bonded to the surface's O and Si) and Br (bonded to the surface's Si). Within the adsorbate 1 Br–Hf bond opened. Within the slab 2 Si–O bonds opened."}, "log10_of_the_desorption_rate_per_s": {"about": "Only an estimate, which takes the binding energy for the barrier. Its prefactor of 1e16 per second is assumed, and could be off by two or three powers of ten. Each 0.1 eV of error in the energy is about another, and r²SCAN+rVV10 mostly binds too strongly, so the true rate is probably higher, and may lie outside the range. A reaction may come first.", "150 °C": {"r²SCAN+rVV10": 2, "range_over_the_functionals": [-1, 5]}, "300 °C": {"r²SCAN+rVV10": 5, "range_over_the_functionals": [4, 8]}}, "in_r²SCAN+rVV10": {"geometry": {"about": "A bond here is a distance within 0.4 Å of the sum of two covalent radii, or 0.3 Å with H.", "binding": "Its Hf is bonded to 1 O of the surface. It accepts 1 hydrogen bond.", "bonds_to_the_surface": {"adsorbate Hf (which had bonds to 4 Br) to surface O (which had bonds to 1 H and 1 Si)": {"ang": [2.29], "bond_index_ICOBI": [0.33]}}, "hydrogen_bonds_ang": [{"surface O–H···Br": 2.53}], "height_of_its_lowest_Br_over_the_outermost_O_ang": -1.33, "its_most_changed_bonds_free_and_adsorbed_ang": {"Br–Hf": [[2.446, 2.519], [2.446, 2.507], [2.446, 2.484], [2.446, 2.455]]}, "largest_move_in_the_slab_but_for_H_ang": {"O": 0.12}, "shortest_distance_to_its_periodic_images_ang": 8.2}, "parts_of_the_energy_eV": {"straining_the_slab": 0.16, "straining_the_adsorbate": 0.48, "joining_the_two_in_those_shapes": -1.84}, "rVV10's_term_within_the_whole_eV": -0.5, "bader_charges_e": {"net_on_the_adsorbate's_atoms": 0.02, "at_its_closest_bonds_before_and_after": {"adsorbate Hf (which had bonds to 4 Br)": [2.22, 2.32], "surface O (which had bonds to 1 H and 1 Si)": [-1.43, -1.46]}}, "dipole_of_the_free_adsorbate_debye": 0.0, "shift_of_the_vacuum_level_on_adsorption_eV": 0.23, "vibrations": {"about": "Harmonic and unscaled. The slab is fixed but for atoms bonded to the adsorbate (unless 6.5 or more times as heavy as their partner), so some modes are partly the slab's. The zero-point change is with all of it fixed. The adsorbed list has only modes with over 12% of their kinetic energy on the adsorbate, so it may lack the Hf–O stretching against the surface, in which mostly the slab's lighter atom moves. Modes against the surface are rough, and those under 100 cm⁻¹ aren't listed.", "free_per_cm": [277, 275, 275, 234], "adsorbed_per_cm": [273, 262, 256, 230, 216, 107], "change_of_zero_point_energy_on_adsorption_eV": 0.01}, "other_relaxed_structures": [{"binding": "Its Hf is bonded to 1 O of the surface.", "closest_bonds": ["adsorbate Hf (which had bonds to 4 Br) to surface O (which had bonds to 1 H and 1 Si), 2.31 Å"], "energy_from_the_same_zero_eV": -1.07}, {"binding": "No atom of it is within bonding distance of the surface, and it has no ordinary hydrogen bond.", "energy_from_the_same_zero_eV": -0.68}], "structure": {"about": "In Å, from the slab's nearest atom, with z along the outward normal.", "cell_ang": [[12.048, 0.0, 0.0], [-0.184, 12.041, 0.0], [0.0, 0.0, 31.0]], "adsorbate": ["Hf -2.07 -0.28 0.93", "Br -1.62 2.17 1.29", "Br -2.59 -1.47 -1.19", "Br -1.14 -1.78 2.63", "Br -4.43 -0.10 1.75"], "nearest_atoms_of_the_slab": ["O 0.00 0.00 0.00", "H -6.43 -1.24 0.68", "H 0.27 0.92 0.16", "O -2.44 4.60 -0.77", "O -5.51 -1.96 -2.96", "O 0.63 -2.44 -0.36", "O -7.29 -1.40 0.27", "O -3.19 0.53 -3.96", "O -0.04 -3.64 -2.42", "O -5.34 0.71 -1.92", "O -7.19 1.21 -0.24", "Si 1.05 -0.96 -0.89", "O 0.79 -0.69 -2.48", "O -0.83 1.27 -3.10", "Si 0.27 -3.97 -0.87", "O -4.80 2.97 -0.75"]}}, "orbital_levels_from_the_vacuum_eV": {"about": "A thin slab's edges differ from a thick crystal's, and may be those of either face. An empty level within 1.2 eV of the vacuum is left out.", "r²SCAN+rVV10": {"clean_slab_over_the_whole_zone": {"highest_filled": -8.0, "lowest_empty": -2.19}, "free_adsorbate": {"highest_filled": -7.93, "lowest_empty": -2.91}, "with_the_adsorbate_on_the_mesh": {"highest_filled": -7.66, "lowest_empty": -3.17, "shares_of_those_on_the_adsorbate": [0.93, 0.9]}}, "HSE06": {"clean_slab_over_the_whole_zone": {"highest_filled": -8.93, "lowest_empty": -2.01}, "free_adsorbate": {"highest_filled": -8.45, "lowest_empty": -2.64}, "with_the_adsorbate_on_the_mesh": {"highest_filled": -8.16, "lowest_empty": -2.84, "shares_of_those_on_the_adsorbate": [0.93, 0.89]}}}, "runs_below": "They are those on the slab with its adsorbate, and any that ran out of memory. The references' had like inputs, and are left out with their warnings. The first steps were stopped after six on purpose, which the DFT code can call a failure.", "run_times": ["relaxations with a learned potential, and not DFT (100 atoms): 35 s on one shared H100.", "search for poses with the learned potential PET-MAD-S 1.6.0 and D3 (100 atoms): 950 s on 16 vCPUs (Intel Xeon).", "r²SCAN+rVV10 first steps from several poses in the DFT code, 4 runs (100 atoms): 108 to 551 s each on 8 vCPUs (AMD EPYC, Intel Xeon).", "r²SCAN+rVV10 relaxation, 3 runs (100 atoms): 39 to 200 s each on 8 vCPUs (AMD EPYC).", "r²SCAN+rVV10 forces at displaced structures, for vibrations, in the DFT code (100 atoms): 1,453 s on 8 vCPUs (Intel Xeon).", "r²SCAN+rVV10 single point, 4 runs (100 atoms): 125 to 469 s each on 8 vCPUs (AMD EPYC, Intel Xeon).", "rev-vdW-DF2 and RPBE single points, 2 runs (100 atoms): 53 to 78 s each on 8 vCPUs (Intel Xeon).", "HSE06 single point, 2 runs (100 atoms): 343 to 369 s each on 8 vCPUs (Intel Xeon).", "run in the DFT code that needed more memory, 2 runs: 692 to 769 s each on 8 vCPUs (Intel Xeon).", "ωB97M-V single point, 2 runs (100 atoms): 451 to 908 s each on 16 vCPUs (AMD EPYC, Intel Xeon)."]}